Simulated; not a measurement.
{"formula": "RuSeS", "space_group": "Fdd2", "property": "band gap under pressure", "method": {"name": "r²SCAN, from cells of slightly less and more volume with the shape and atoms relaxed, at 0 K", "program": "dft", "known_error": "In our tests of r²SCAN on nine mostly stiff crystals without moments, the gap's dE/d ln V was on average 1.0 eV from the measured one and its dE/dP 7 meV per GPa, though a soft crystal's error per GPa can be many times that."}, "caution": "The crystal's structure or ground state is in some doubt; see the notes after the results.", "structure": {"cell": {"a": 9.493, "b": 11.652, "c": 7.342}, "sites": [["Ru", "16b", 0.0038, 0.244, 0], ["Se", "16b", 0.1021, 0.0652, 0.5001], ["S", "16b", 0.1026, 0.0585, 0.9997]], "relaxed_in": "r²SCAN", "starting_structure": "a calculated one from the Alexandria database"}, "values": {"gap_slope_with_pressure_meV_per_GPa": 10.5, "gap_slope_with_log_volume_eV": -1.58, "least_direct_gap_slope_with_log_volume_eV": -3.18, "hydrostatic_bulk_modulus_GPa": 151}, "ground_state": {"method": "r²SCAN", "program": "dft", "energy_above_hull_meV_per_atom": 64, "band_gap_eV": 0.81, "magnetic_order": "none"}, "notes_on_the_results": {"notes": ["With 2% less and more volume (steps of 0.02 in ln V), and the shape and atoms relaxed, the pressure changes by +3.16 and −2.86 GPa, which is a bulk modulus of 151 GPa. Each 1% of volume changes a by 0.40%, b by 0.29% and c by 0.31%.", "The r²SCAN gap changes by +29 meV when squeezed and by −34 meV when stretched, so dE/d ln V is −1.58 eV and dE/dP is 10.5 meV per GPa.", "The least direct gap changes by +65 meV when squeezed and by −62 meV when stretched, so its dE/d ln V is −3.18 eV and its dE/dP is 21.1 meV per GPa.", "The remaining notes are on the crystal's structure and ground state.", "Another structure of this formula, one from the Materials Project in space group P2_13, lies 45 meV per atom below the crystal.", "At its size, the gap in r²SCAN is typically 20 to 40% too narrow, by our tests, and can be under half the real one."]}, "run_times": {"this_property": ["r²SCAN relaxation in a fixed cell, 6 runs (12 atoms, 192 k-points): from 12 s (2 steps) to 34 s (5 steps) on 16 vCPUs (Intel Xeon), summing to 2.3 min.", "r²SCAN single point with band energies, 3 runs (12 atoms, bands at 51 k-points): from 53 s to 54 s (both of those: 5×5×5 k-mesh) on 4 vCPUs (Intel Xeon), summing to 2.7 min.", "Together these used 47 vCPU-minutes."]}}